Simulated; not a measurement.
{"formula": "Ru2Si", "space_group": "C2/m", "property": "plasma frequency and Fermi velocity", "method": {"name": "r²SCAN", "program": "The DFT code and BoltzTraP2 26.3.1", "known_error": "In our tests on 28 metals, its plasma frequencies missed the measured ones by 13% in the median and were mostly too high, most of all in the magnets Fe and FeSn, at 1.7 and 2.6 times the measured."}, "notes": ["BoltzTraP2 interpolated the bands from 774 irreducible k-points. The sums over the Fermi surface are at 300 K, without spin–orbit coupling. The plasma frequency is Drude's, unscreened. All electrons are taken to have one mean free path λ, which isn't calculated. Correlations that make electrons heavier are left out."], "caution": "The crystal's structure or ground state is in some doubt; see the notes after the results.", "values": {"plasma_frequency_eV": 4.12, "rms_fermi_velocity_1e5_m_per_s": 3.71, "resistivity_times_mean_free_path_1e-16_ohm_m2": 11.7, "lowest_plasma_frequency_eV": 2.34, "highest_plasma_frequency_eV": 4.97, "resistivity_times_mean_free_path_along_best_axis_1e-16_ohm_m2": 8.68, "resistivity_times_mean_free_path_along_worst_axis_1e-16_ohm_m2": 37.0}, "structure": {"cell": {"a": 10.109, "b": 2.833, "c": 5.633, "beta": 105.68}, "sites": [["Ru", "4i", 0.0279, 0, 0.2722], ["Ru", "4i", 0.3087, 0, 0.3524], ["Si", "4i", 0.3549, 0, 0.9563]], "relaxed_in": "r²SCAN", "starting_structure": "a calculated one from the Alexandria database"}, "ground_state": {"method": "r²SCAN", "program": "dft", "energy_above_hull_meV_per_atom": 61, "magnetic_order": "none"}, "notes_on_the_results": {"notes": ["The plasma frequency is 4.97 eV along b, 4.55 along a and 2.34 normal to the ab plane, with a root mean square of 4.12. On their own k-mesh, these sums have 0.61 states per eV and atom at the Fermi level.", "The resistivity times λ is 8.68 × 10⁻¹⁶ Ω m² along b, 8.82 at 2° from a and 37.0 at 2° from the normal to the ab plane, with a harmonic mean of 11.7.", "The remaining notes are on the crystal's structure and ground state.", "Another structure of this formula, one from the Materials Project in space group Pnma, lies 22 meV per atom below the crystal."]}, "run_times": {"this_property": ["r²SCAN single point with band energies (6 atoms, 588 k-points, bands at 262 k-points): 14 s on 4 vCPUs (AMD EPYC).", "r²SCAN single point with band energies, 2 runs (6 atoms, 588 k-points): 8 s (bands at 320 k-points) and 13 s (bands at 774 k-points) on 16 vCPUs (AMD EPYC).", "BoltzTraP2, band interpolation and Boltzmann transport, 2 runs (6 atoms, 6 bands): 5 s (262 irreducible k-points) and 8 s (774 irreducible k-points) on 4 vCPUs (AMD EPYC).", "Together these used 7.4 vCPU-minutes."]}}